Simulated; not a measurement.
{"title": "H* + H* → H₂(g), at the two atoms of one dimer (C–H and C–H) on H-covered diamond(001)-2×1", "sort": "recombinative desorption", "process": "epitaxy on diamond from the vapour, or its doping, pretreatment or contamination", "equation": "H* + H* → H₂(g)", "surface": "H-covered diamond(001)-2×1: rows of dimers, eight to a cell. Each dangling bond bears H. The site is the two atoms of one dimer (C and C), which each bear H. In the equation, * marks a group on the surface.", "series": [{"series": "recombinative desorption, as the crystal changes (reaction: H* + H* → H₂(g); face: (001)-2×1; cover of the other sites: H; site: the two atoms of one dimer)", "what_changes": "the crystal", "here": "diamond, at the two atoms of one dimer (C–H and C–H)"}, {"series": "recombinative desorption, as the reaction changes (crystal: diamond; face: (001)-2×1; cover of the other sites: H; site: the two atoms of one dimer)", "what_changes": "the reaction", "here": "H* + H* → H₂(g), at the two atoms of one dimer (C–H and C–H)"}, {"series": "recombinative desorption, as the face changes (reaction: H* + H* → H₂(g); crystal: diamond; cover of the other sites: H)", "what_changes": "the face", "here": "(001)-2×1, at the two atoms of one dimer (C–H and C–H)"}], "method": {"slab": "The slab has 7 atomic layers, and was built at the bulk's r²SCAN+rVV10 lattice constants. Its lowest two layers are held, as is the underside's ending of H on dimers. The top's reconstruction and cover were chosen, and weren't tested against others. For this record DFT relaxed all but the 48 held atoms of the slab's 144 (C₁₁₂H₃₂), in a periodic cell of 10.06 by 10.06 Å at 90° (1.01 nm²) that is 22.5 Å high.", "dft": "Plane-wave PAW DFT in our DFT code, with a cutoff of 510 eV (around which the plane waves fade out), a 2×2 mesh of k-points shifted from Γ by 0.5 and 0.5 of a step, Gaussian smearing of 0.02 eV and a dipole correction. Each gas is one molecule in a box, at the same cutoff. Structures were converged on r²SCAN+rVV10's own forces, to 0.03 eV/Å unless a doubt says otherwise, by our optimiser, in which a learned potential only chooses the next point. Each energy is then a single point with a search for lower electronic states, magnetic ones included. The values in HSE06-D3(BJ), rev-vdW-DF2, RPBE and ωB97M-V are such single points on r²SCAN+rVV10's structures, and not those methods' own minima or saddles. RPBE has no dispersion term, so can put a state that dispersion binds, as it does a large adsorbed molecule, far too high.", "search": "Paths were searched with the potential PET-MAD (PET-MAD-S 1.6, learned from r²SCAN without spin), with D3(BJ) added. From 3 choices of reacting atoms it relaxed 96 poses with the bonds half made, tried to climb from 3 of them to saddles, and drove the bonds from 10 other starts, and found 10 paths, repeats included. 4 of the lowest paths were then tried in DFT. The record gives one that runs downhill from the gas if there is one, and otherwise the lowest, preferring those without side reactions. Each saddle has a negative curvature in DFT, and was followed down on both sides. A lower path, or another reaction altogether, may exist.", "clusters": "A value “on a cluster” is the slab's in ωB97M-V, plus the named method's less ωB97M-V's on C9H14, which is cut from each structure around the reacting atoms, with H on its 12 cut bonds. A gas is its own cluster. Those runs are our DFT code's, all-electron and scalar-relativistic, with the functionals in x2c-TZVPPall with added diffuse functions, and with no counterpoise correction. CCSD(T) is on restricted Hartree–Fock orbitals, with a frozen core and frozen natural orbitals, in x2c-TZVPPall, and MP2 adds the step to x2c-QZVPPall with diffuse functions, without extrapolating. Whatever the cluster leaves out, such as most of a molecule's binding by dispersion, stays the hybrid's. As a test of the cut, the change from r²SCAN+rVV10 to ωB97M-V in the reaction energy differs by 0.05 eV between cluster and slab, or 1% of that value.", "zero_point_terms": "They are harmonic, from the vibrations of 8 atoms at and around the reacting bonds, with all the others held. Each is for r²SCAN+rVV10's own states, and needn't suit a method whose value is between others."}, "known_errors": ["This sort of step missed our check against measurements. Against 6 measured barriers to the desorption of H₂ from Si, Ge and diamond, and of HCl and HBr from Ge, with zero-point terms added and the lowest of our mechanisms for each, r²SCAN+rVV10 was off by 0.33 eV on average (15% of their mean size), and too high in 4. On the same structures the error was 0.34 eV (15%) in HSE06-D3(BJ), 0.43 eV (19%) in rev-vdW-DF2, 0.49 eV (21%) in RPBE. Of 8 differences over 0.3 eV between those cases, r²SCAN+rVV10 had the right sign in 8, and was off by 0.63 eV (39%) on average. Most of the references rest on desorption peaks with an assumed prefactor, and are uncertain by about 15%. The largest misses, on diamond, are each for one mechanism. ", "In 94 random steps of this kind, a second search with two to four times the tries found a path more than 0.1 eV lower, or one with no barrier, in 6, where barriers averaged 1.0 eV. Six slower ones hadn't ended, and neither search can find a mechanism that wasn't among its routes.", "On our structures, mostly of non-metals, VASP's single points repeated 133 of r²SCAN+rVV10's barriers to 0.008 eV on average (1% of their mean size), and 159 reaction energies to 0.012 eV (1%). A finer k-mesh moved such values by under 0.01 eV on average (under 1%), and by 0.17 eV at most.", "Energies are electronic ones, extrapolated to no smearing, with no zero-point, thermal or entropy terms and no spin–orbit coupling. They hold for this slab and coverage, and the slab's size wasn't varied for this case."], "doubts": ["Some of these results are doubtful; see the notes after them."], "reacting_bonds": {"site_and_mechanism": "the two groups join and leave", "bonds_to_form": ["H143–H144"], "bonds_to_break": ["C6–H143", "C7–H144"], "pairs_that_the_search_drew_together": ["C6–H144"]}, "outcome": "Two saddles were found on the path.", "values": [{"quantity": "barrier", "definition": "The energy of saddle 1 less that of the surface before the step. It's the path's largest rise from a minimum to a later saddle. In HSE06-D3(BJ) and ωB97M-V, another of the path's saddles or minima gives a larger value, which is the one given.", "eV": {"r²SCAN+rVV10": 4.51, "CCSD(T) on a cluster": null, "HSE06-D3(BJ)": 4.7, "rev-vdW-DF2": 4.67, "RPBE": 4.5, "ωB97M-V": 5.04}, "agreement": "The slab's 4 methods with dispersion span 0.53 eV, or 12% of r²SCAN+rVV10's value.", "zero_point_term_to_add_eV": {"r²SCAN+rVV10": -0.33}}, {"quantity": "reverse barrier", "definition": "The energy of saddle 1 less that of the path's end. It's the largest such rise on the way back from the path's end. In HSE06-D3(BJ) and ωB97M-V, another of the path's saddles or minima gives a larger value, which is the one given.", "eV": {"r²SCAN+rVV10": 0.74, "CCSD(T) on a cluster": null, "HSE06-D3(BJ)": 0.8, "rev-vdW-DF2": 1.17, "RPBE": 1.13, "ωB97M-V": 1.18}, "agreement": "The slab's 4 methods with dispersion span 0.44 eV, or 59% of r²SCAN+rVV10's value.", "zero_point_term_to_add_eV": {"r²SCAN+rVV10": -0.01}}, {"quantity": "reaction energy", "definition": "The energy of the products apart less that of the surface before the step. It's negative where the step releases energy. The surface after is the lowest of 2 relaxed forms.", "eV": {"r²SCAN+rVV10": 3.82, "CCSD(T) on a cluster": 3.75, "HSE06-D3(BJ)": 3.98, "rev-vdW-DF2": 3.57, "RPBE": 3.36, "ωB97M-V": 3.94}, "agreement": "The slab's 4 methods with dispersion agree on the sign, and span 0.41 eV, or 11% of r²SCAN+rVV10's value. RPBE, without dispersion, has the same sign as r²SCAN+rVV10.", "zero_point_term_to_add_eV": {"r²SCAN+rVV10": -0.38}}, {"quantity": "reaction energy before anything leaves", "definition": "The energy of the path's end less that of the surface before the step.", "eV": {"r²SCAN+rVV10": 3.77, "CCSD(T) on a cluster": 3.68, "HSE06-D3(BJ)": 3.9, "rev-vdW-DF2": 3.51, "RPBE": 3.37, "ωB97M-V": 3.86}, "agreement": "The slab's 4 methods with dispersion agree on the sign, and span 0.39 eV, or 10% of r²SCAN+rVV10's value. RPBE, without dispersion, has the same sign as r²SCAN+rVV10.", "zero_point_term_to_add_eV": {"r²SCAN+rVV10": -0.32}}, {"quantity": "desorption energy of what leaves", "definition": "The energy of the products apart less that of the path's end. It includes the surface's relaxation afterwards, and no barrier to it was searched for.", "eV": {"r²SCAN+rVV10": 0.06, "CCSD(T) on a cluster": 0.07, "HSE06-D3(BJ)": 0.08, "rev-vdW-DF2": 0.06, "RPBE": -0.01, "ωB97M-V": 0.07}, "agreement": "The slab's 4 methods with dispersion agree on the sign, and span 0.02 eV.", "zero_point_term_to_add_eV": {"r²SCAN+rVV10": -0.06}}], "rate_constants": {"about": "log₁₀ of rates in s⁻¹ over one saddle at one site, by harmonic transition-state theory. Each takes its method's energies, and r²SCAN+rVV10's quantum vibrations of the atoms that the zero-point terms cover, with those under 50 cm⁻¹ raised to that. The spread is that of the methods with dispersion. It isn't the whole error, since tunnelling, other paths, anharmonic motion and the other atoms' entropy are left out. None is given where a barrier is too low for the theory, or from a molecule that the method binds by under 3kT. They haven't been checked against measurements, and aren't rates of growth or etching.", "tables": [{"of": "From the surface before the step over saddle 1. In HSE06-D3(BJ) and ωB97M-V another saddle or minimum gives a larger rise, so there the step is probably slower.", "rates": [{"celsius": 700, "log10_per_second": {"r²SCAN+rVV10": -7.0, "HSE06-D3(BJ)": -7.6, "rev-vdW-DF2": -7.8, "RPBE": -6.9, "ωB97M-V": -8.9}, "spread_in_decades": 1.9}, {"celsius": 900, "log10_per_second": {"r²SCAN+rVV10": -3.1, "HSE06-D3(BJ)": -3.7, "rev-vdW-DF2": -3.8, "RPBE": -3.1, "ωB97M-V": -4.7}, "spread_in_decades": 1.6}, {"celsius": 1100, "log10_per_second": {"r²SCAN+rVV10": -0.4, "HSE06-D3(BJ)": -0.9, "rev-vdW-DF2": -1.0, "RPBE": -0.4, "ωB97M-V": -1.8}, "spread_in_decades": 1.4}]}]}, "notes": ["The first search's path had its top at +4.51 eV from the surface before the step in r²SCAN+rVV10, and a saddle at which none of the step's bonds was clearly changing. So the search was repeated from another seed. That gave a path whose saddles and end reach +4.48 eV, and whose last energy, with any further reactions, is +3.82 eV. It was less sound or not clearly better, so this record gives the first. The first's last energy is +3.82 eV.", "CCSD(T) on a cluster gave no energy for saddle 1 and saddle 2. A closed shell or a doublet on the cluster can't stand for the slab's spin.", "rev-vdW-DF2's values are less sure, since the program warned of saddle 1 (changed order).", "RPBE's values are less sure, since the program warned of saddle 1 (changed order).", "ωB97M-V's values, and those on a cluster that build on them, are less sure, since the program warned of saddle 1 (unfinished search)."], "states": {"about": "All of these are r²SCAN+rVV10's, unless a key names another method. An atom's number is its place in the cell, and a bonded neighbour is any atom within about 1.3 times the sum of the covalent radii, which at a saddle can be a mere contact. Energies count from the surface before the step, with any arriving gas far away. An imaginary wavenumber is from DFT's curvature along a direction that the optimiser's model gave, so its size is a lower limit. Stiff vibrations are the harmonic ones above 1300 cm⁻¹, of the atoms around the reacting bonds alone. Atoms' moments are Hirshfeld's. A slab's gap and edges are those of the whole thin slab at its k-points, surface states and underside included, so they aren't the material's own. Those points omit Γ, so they can overstate even the slab's gap, and serve only to compare states. Where a molecule has no bound empty level, its LUMO is a state of its box. The dipole is the whole cell's, and is positive where its positive end is on top.", "in_order": [{"state": "the surface before the step", "is": "a minimum", "energy_eV": 0.0, "lengths_Å": {"H143–H144": 2.47, "C6–H143": 1.09, "C7–H144": 1.09, "C6–H144": 2.29}, "stiff_vibrations_per_cm": [3020, 3034], "bonded_neighbours_Å": {"C6": "H143 1.09, C22 1.54, C26 1.54, C7 1.63", "C7": "H144 1.09, C27 1.54, C23 1.54, C6 1.63", "H143": "C6 1.09", "H144": "C7 1.09"}, "bader_charges_e": {"C6": 0.01, "C7": 0.01, "H143": -0.03, "H144": -0.03}, "gap_eV": {"r²SCAN+rVV10": 4.43, "HSE06-D3(BJ)": 4.77}, "band_edges_from_the_vacuum_eV": {"r²SCAN+rVV10": {"highest_filled": -4.69, "lowest_empty": -0.27}, "HSE06-D3(BJ)": {"highest_filled": -5.15, "lowest_empty": -0.38}}, "dipole_e_Å": 0.1}, {"state": "the path's start", "is": "a minimum", "energy_eV": 0.0, "lengths_Å": {"H143–H144": 2.47, "C6–H143": 1.09, "C7–H144": 1.09, "C6–H144": 2.28}}, {"state": "saddle 1", "is": "a saddle", "energy_eV": 4.51, "lengths_Å": {"H143–H144": 1.9, "C6–H143": 3.38, "C7–H144": 1.1, "C6–H144": 2.28}, "angles_deg": {"C6–H143–H144": 40, "C7–H144–H143": 147}, "imaginary_wavenumber_per_cm": 326, "stiff_vibrations_per_cm": [2895], "bonded_neighbours_Å": {"C6": "C26 1.51, C22 1.51, C7 1.59", "C7": "H144 1.10, C27 1.55, C23 1.55, C6 1.59", "H143": "none", "H144": "C7 1.10"}, "bader_charges_e": {"C6": -0.09, "C7": 0.0, "H143": -0.02, "H144": -0.01}, "moments_muB": {"cell": -2.0, "H143": -0.88, "C6": -0.65}, "gap_eV": {"r²SCAN+rVV10": 1.64, "HSE06-D3(BJ)": 3.07}, "dipole_e_Å": -0.02}, {"state": "intermediate 1", "is": "a minimum", "energy_eV": 4.47, "lengths_Å": {"H143–H144": 1.5, "C6–H143": 3.65, "C7–H144": 1.13, "C6–H144": 2.29}}, {"state": "saddle 2", "is": "a saddle", "energy_eV": 4.48, "lengths_Å": {"H143–H144": 1.15, "C6–H143": 3.36, "C7–H144": 1.2, "C6–H144": 2.32}, "angles_deg": {"C6–H143–H144": 21, "C7–H144–H143": 175}, "imaginary_wavenumber_per_cm": 711, "stiff_vibrations_per_cm": [1472], "bonded_neighbours_Å": {"C6": "C26 1.51, C22 1.51, C7 1.54", "C7": "H144 1.20, C6 1.54, C23 1.54, C27 1.54", "H143": "none", "H144": "C7 1.20"}, "bader_charges_e": {"C6": -0.08, "C7": -0.07, "H143": -0.11, "H144": 0.07}, "moments_muB": {"cell": 0.0, "C6": 0.59, "H143": -0.53, "C7": -0.15}, "gap_eV": {"r²SCAN+rVV10": 1.95, "HSE06-D3(BJ)": 2.64}, "dipole_e_Å": -0.12}, {"state": "the path's end", "is": "a minimum", "energy_eV": 3.77, "lengths_Å": {"H143–H144": 0.75, "C6–H143": 4.32, "C7–H144": 2.89, "C6–H144": 3.58}, "stiff_vibrations_per_cm": [1386, 4356], "bonded_neighbours_Å": {"C6": "C7 1.39, C26 1.52, C22 1.52", "C7": "C6 1.39, C23 1.52, C27 1.52", "H143": "H144 0.75", "H144": "H143 0.75"}, "bader_charges_e": {"C6": -0.1, "C7": -0.1, "H143": -0.02, "H144": 0.01}, "gap_eV": {"r²SCAN+rVV10": 2.67, "HSE06-D3(BJ)": 3.58}, "dipole_e_Å": -0.07}, {"state": "the surface after the step", "is": "a minimum", "stiff_vibrations_per_cm": [1385], "bonded_neighbours_Å": {"C6": "C7 1.39, C26 1.52, C22 1.52", "C7": "C6 1.39, C23 1.52, C27 1.52"}, "bader_charges_e": {"C6": -0.1, "C7": -0.1}, "gap_eV": {"r²SCAN+rVV10": 2.7, "HSE06-D3(BJ)": 3.6}, "band_edges_from_the_vacuum_eV": {"r²SCAN+rVV10": {"highest_filled": -4.63, "lowest_empty": -1.93}, "HSE06-D3(BJ)": {"highest_filled": -5.03, "lowest_empty": -1.43}}, "dipole_e_Å": -0.06}, {"state": "the leaving gas", "is": "a molecule of H₂", "lengths_Å": {"H143–H144": 0.74}, "stiff_vibrations_per_cm": [4428], "bonded_neighbours_Å": {"H143": "H144 0.74", "H144": "H143 0.74"}, "bader_charges_e": {"H143": 0.0, "H144": 0.0}, "homo_lumo_gap_eV": {"r²SCAN+rVV10": 10.91, "HSE06-D3(BJ)": 11.49}}]}, "structures": {"about": "Positions in Å of the reacting groups and the atoms that hold them, with the vacuum along +z. The slab is periodic in its plane, so two bonded atoms may be printed a cell apart. The minima and saddles are r²SCAN+rVV10's.", "the path's start": "C6 4.22 3.77 12.18; C7 5.84 3.77 12.18; C22 3.86 2.50 11.38; C23 6.20 2.50 11.38; C26 3.86 5.05 11.38; C27 6.20 5.05 11.38; H143 3.79 3.77 13.19; H144 6.27 3.77 13.19", "saddle 1": "C6 4.24 3.77 12.10; C7 5.83 3.77 12.17; C22 3.85 2.50 11.39; C23 6.20 2.50 11.38; C26 3.85 5.04 11.39; C27 6.20 5.05 11.38; H143 5.88 3.91 15.06; H144 6.24 3.77 13.20", "saddle 2": "C6 4.27 3.77 12.09; C7 5.80 3.77 12.15; C22 3.85 2.50 11.39; C23 6.20 2.49 11.39; C26 3.85 5.05 11.39; C27 6.20 5.05 11.39; H143 6.83 3.78 14.27; H144 6.28 3.77 13.25", "the path's end": "C6 4.34 3.77 12.05; C7 5.72 3.77 12.05; C22 3.86 2.49 11.40; C23 6.20 2.49 11.40; C26 3.86 5.06 11.40; C27 6.20 5.06 11.40; H143 7.04 3.81 15.42; H144 6.65 3.81 14.79"}, "notes_on_the_results": {"doubts": ["The total spin changes between the path's start and saddle 1. The crossing between the spin states wasn't calculated, and may lie higher or slow the step.", "The total spin changes between saddle 1 and intermediate 1. The crossing between the spin states wasn't calculated, and may lie higher or slow the step.", "At saddle 1 none of the step's own bonds is clearly forming or breaking: each is either well beyond a bond's length or little changed by the unstable mode, in which H143 moves most. So it's either a very loose saddle or that of another motion on the way, such as a group's turning. Values that rest on it are this path's, and a better path may lie lower.", "The program warned of the electronic state or energy of saddle 1 (changed order)."]}, "run_times": ["relaxations with the learned potential PET-MAD and D3(BJ) (144 atoms): 45 s on 8 vCPUs (AMD EPYC).", "search for the step's paths with the learned potential PET-MAD and D3(BJ), 2 runs (144 atoms): 1,115 to 1,423 s each on 16 vCPUs (AMD EPYC, Intel Xeon).", "r²SCAN+rVV10 relaxation in our DFT code, with the learned potential PET-MAD choosing the steps, 4 runs (142 to 144 atoms): 28 to 56 s each on 16 vCPUs (AMD EPYC).", "r²SCAN+rVV10 single point in our DFT code, with a search for lower electronic states, 14 runs (142 to 144 atoms): 63 to 306 s each on 16 vCPUs (AMD EPYC).", "r²SCAN+rVV10 search for saddles and their ends in our DFT code, with the learned potential PET-MAD choosing the steps, 2 runs (144 atoms): 2,672 to 3,066 s each on 16 vCPUs (AMD EPYC).", "r²SCAN+rVV10 relaxation of a molecule in our DFT code, with the learned potential PET-MAD choosing the steps, 2 runs (2 atoms): 20 to 22 s each on 8 vCPUs (AMD EPYC, Intel Xeon).", "r²SCAN+rVV10 single point of a molecule in our DFT code, with a search for lower electronic states, 2 runs (2 atoms): 19 to 29 s each on 8 vCPUs (AMD EPYC).", "rev-vdW-DF2 single point of a molecule in our DFT code, with a search for lower electronic states, 2 runs (2 atoms): 10 to 17 s each on 8 vCPUs (AMD EPYC).", "RPBE single point of a molecule in our DFT code, with a search for lower electronic states, 2 runs (2 atoms): 7 to 8 s each on 8 vCPUs (AMD EPYC).", "HSE06-D3(BJ) single point of a molecule in our DFT code, with a search for lower electronic states, 2 runs (2 atoms): 11 to 16 s each on 8 vCPUs (AMD EPYC).", "ωB97M-V single point of a molecule in our DFT code, with a search for lower electronic states, 2 runs (2 atoms): 28 to 41 s each on 8 vCPUs (AMD EPYC).", "rev-vdW-DF2 single point in our DFT code, with a search for lower electronic states (144 atoms): 40 s on 16 vCPUs (AMD EPYC).", "RPBE single point in our DFT code, with a search for lower electronic states (144 atoms): 26 s on 16 vCPUs (AMD EPYC).", "HSE06-D3(BJ) single point in our DFT code, with a search for lower electronic states (144 atoms): 16 s on one H100.", "ωB97M-V single point in our DFT code, with a search for lower electronic states (144 atoms): 32 s on one H200.", "rev-vdW-DF2 single points on 4 structures in our DFT code, with a search for lower electronic states (144 atoms): 292 s on 16 vCPUs (AMD EPYC).", "RPBE single points on 4 structures in our DFT code, with a search for lower electronic states (144 atoms): 248 s on 16 vCPUs (AMD EPYC).", "HSE06-D3(BJ) single points on 4 structures in our DFT code, with a search for lower electronic states (144 atoms): 61 s on one H200.", "ωB97M-V single points on 4 structures in our DFT code, with a search for lower electronic states (144 atoms): 597 s on one H200.", "r²SCAN+rVV10 force constants by finite differences in our DFT code, 7 runs (142 to 144 atoms): 263 to 1,417 s each on 16 vCPUs (AMD EPYC, Intel Xeon).", "r²SCAN+rVV10 force constants by finite differences in our DFT code, 2 runs (2 atoms): 22 to 28 s each on 8 vCPUs (AMD EPYC).", "rev-vdW-DF2 single points on 3 structures in our DFT code, with a search for lower electronic states (144 atoms): 201 s on 16 vCPUs (AMD EPYC).", "RPBE single points on 3 structures in our DFT code, with a search for lower electronic states (144 atoms): 201 s on 16 vCPUs (AMD EPYC).", "HSE06-D3(BJ) single points on 3 structures in our DFT code, with a search for lower electronic states (144 atoms): 55 s on one H200.", "ωB97M-V single points on 3 structures in our DFT code, with a search for lower electronic states (144 atoms): 117 s on one H200.", "single points of a molecule or a capped cluster in HSE06-D3(BJ), ωB97M-V, r²SCAN+rVV10, in a triple-zeta basis, in our DFT code, 4 runs (2 to 23 atoms): 5 to 14 s each on 8 vCPUs (AMD EPYC, Intel Xeon).", "CCSD(T) of a molecule or a capped cluster in a triple-zeta basis, with MP2 in a quadruple-zeta one, in our DFT code, 3 runs (21 to 23 atoms): 116 to 255 s each on 16 vCPUs (AMD EPYC).", "CCSD(T) of a molecule or a capped cluster in a triple-zeta basis, with MP2 in a quadruple-zeta one, in our DFT code (2 atoms): 4 s on 8 vCPUs (AMD EPYC)."]}